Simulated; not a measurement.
{"formula": "Sr2Ca4Bi3F2", "space_group": "I4/mmm", "property": "plasma frequency and Fermi velocity", "method": {"name": "r²SCAN+rVV10", "program": "The DFT code and BoltzTraP2 26.3.1", "known_error": "In our tests on 28 metals, its plasma frequencies missed the measured ones by 13% in the median and were mostly too high, most of all in the magnets Fe and FeSn, at 1.7 and 2.6 times the measured."}, "notes": ["BoltzTraP2 interpolated the bands from 456 irreducible k-points. The sums over the Fermi surface are at 300 K, without spin–orbit coupling. The plasma frequency is Drude's, unscreened. All electrons are taken to have one mean free path λ, which isn't calculated. Correlations that make electrons heavier are left out."], "structure": {"cell": {"a": 4.863, "c": 25.893}, "sites": [["Sr", "4e", 0, 0, 0.3022], ["Ca", "8g", 0, 0.5, 0.0799], ["Bi", "2a", 0, 0, 0], ["Bi", "4e", 0, 0, 0.1697], ["F", "4e", 0, 0, 0.4056]], "relaxed_in": "r²SCAN+rVV10", "starting_structure": "a calculated one from the Alexandria database"}, "values": {"plasma_frequency_eV": 1.77, "rms_fermi_velocity_1e5_m_per_s": 2.6, "resistivity_times_mean_free_path_1e-16_ohm_m2": 43.9, "lowest_plasma_frequency_eV": 0.71, "highest_plasma_frequency_eV": 2.11, "resistivity_times_mean_free_path_along_best_axis_1e-16_ohm_m2": 31.7, "resistivity_times_mean_free_path_along_worst_axis_1e-16_ohm_m2": 191}, "ground_state": {"method": "r²SCAN+rVV10", "program": "dft", "energy_above_hull_meV_per_atom": 78, "magnetic_order": "none"}, "notes_on_the_results": {"notes": ["The plasma frequency is 2.11 eV in the ab plane and 0.71 along c, with a root mean square of 1.77. On their own k-mesh, these sums have 0.49 states per eV and atom at the Fermi level.", "The resistivity times λ is 31.7 × 10⁻¹⁶ Ω m² in the ab plane and 191 along c, with a harmonic mean of 43.9."]}, "run_times": {"this_property": ["r²SCAN+rVV10 single point with band energies, 7 runs (11 atoms, 144 k-points): from 6 s (bands at 35 k-points) to 1.9 min (bands at 456 k-points) on 16 vCPUs, summing to 5.7 min.", "BoltzTraP2, band interpolation and Boltzmann transport, 4 runs (11 atoms, 6 bands): from 3 s (72 irreducible k-points) to 4 s (35 irreducible k-points) on 4 vCPUs (AMD EPYC), summing to 13 s.", "Together these used 92 vCPU-minutes."]}}